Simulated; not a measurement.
{"formula": "WOBr4", "space_group": "I4/m", "property": "refractive index and optical absorption", "method": {"name": "r²SCAN with spin–orbit coupling, by independent particles, with the shift that would give HSE06's gap without the coupling, and without excitons, local fields or phonons", "program": "dft", "known_error": "In our tests it missed 15 measured gaps of compounds of Tl, Pb or Bi by 0.4 eV on average, mostly too low, and eight refractive indices were 4% too high."}, "notes": ["Each transition is smeared by 0.1 eV, which limits how well an onset is placed.", "Local fields would lower the index and the absorption most for light polarised perpendicular to its chains.", "The onsets share the error of HSE06's gap. We have no test on such crystals, and in our tests on other compounds of early transition metals HSE06 was usually wider than the measured gap, mostly an edge of absorption, by 0.4 to 1.0 eV.", "The remaining notes are on the crystal's structure and ground state.", "The gap of a halide in r²SCAN+rVV10 is typically 25 to 35% too narrow, by our tests.", "With spin–orbit coupling a gap in r²SCAN+rVV10 is usually too narrow, so it needn't be nearer the real one than the gap without."], "structure": {"cell": {"a": 9.1, "c": 3.759}, "sites": [["W", "2a", 0, 0, 0], ["O", "2b", 0, 0, 0.5], ["Br", "8h", 0.0717, 0.2608, 0]], "relaxed_in": "r²SCAN+rVV10", "starting_structure": "a calculated one from the Alexandria database"}, "values": {"refractive_index_at_long_wavelengths": 2.84, "electronic_permittivity": 8.08, "refractive_index_at_589_nm": 3.86, "refractive_index_at_589_nm_by_polarisation": {"across c": 4.11, "along c": 3.42}, "birefringence_at_long_wavelengths": 0.281, "birefringence_at_589_nm": 0.693, "abbe_number": null, "onset_of_direct_absorption_at_1_per_μm_eV": 1.48, "onset_above_band_gap_eV": 0.02, "onset_of_direct_absorption_at_10_per_μm_eV": 1.86, "direct_absorption_at_589_nm_per_μm": 29, "efficiency_of_an_ideal_solar_cell_0.5_μm_thick_by_direct_absorption_percent": 31.3}, "ground_state": {"method": "r²SCAN+rVV10", "program": "dft", "energy_above_hull_meV_per_atom": 6, "magnetic_order": "none"}, "notes_on_the_results": {"notes": ["Every transition is moved up by 0.50 eV, which without the coupling would make the least direct gap 1.72 eV, as in HSE06. The coupling narrows r²SCAN's least direct gap by 0.26 eV, to 0.96 eV, which the shift makes 1.46 eV. The band gap is taken as 1.46 eV too, since the change in r²SCAN's would leave the one in HSE06 at 1.47 eV, above that direct gap.", "Some polarisation reaches 1 per μm at 1.46 eV, and at 1.74 eV all of them do, a spread of 0.28 eV. By axis, it is first reached at 1.46 eV across c and 1.74 eV along c.", "Up to 8 eV, the mean ε₂, smoothed by 0.1 eV, has peaks of 13 at 2.5 eV, 3.3 at 5.6 eV and 3.9 at 7.3 eV.", "Light of 589 nm lies above the direct gap, so the index there is the real part of a complex one, which we haven't tested and which can change fast with the wavelength. The mean index doesn't rise from 656 nm to 486, where it is 3.98 and 3.14, so it has no Abbe number.", "Sunlight (AM1.5G) offers 30.4 mA/cm² above the band gap of 1.46 eV, of which a film 500 nm thick on a mirror, with no reflection at its front, absorbs 29.2. With only the radiative loss of a perfect absorber with that gap, a film's efficiency would be 31.3%.", "Without the coupling, by the same functional and shift, absorption would reach 1 per μm at 1.72 eV, which is at its band gap of 1.72 eV; the spread between polarisations would be 0.22 eV; at 589 nm the absorption would be 27 per μm and the index 4.14; a film's efficiency would be 28.5%.", "The remaining notes are on the crystal's structure and ground state.", "The crystal lies 6 meV per atom above another structure of this formula, one from the Materials Project in space group I4."]}, "run_times": {"this_property": ["r²SCAN single point, 2 runs (6 atoms): 6 s (81 k-points) and 10 s (320 k-points) on 4 vCPUs (Intel Xeon).", "r²SCAN single point with band energies, 2 runs (6 atoms, 81 k-points): 7 s (bands at 16 k-points) and 10 s (bands at 79 k-points) on 4 vCPUs (Intel Xeon).", "HSE06 single point with band energies (6 atoms, 162 k-points, bands at 3 k-points): 18 s on 16 vCPUs (Intel Xeon).", "r²SCAN+SOC single point with band energies (6 atoms, 81 k-points, with a search for the band edges over many further k-points): 5 s on 16 vCPUs (Intel Xeon).", "r²SCAN+SOC single point with independent-particle optics (6 atoms, 375 k-points, 10,125-point k-mesh for the optics, 116 bands): 7.7 min on 16 vCPUs (Intel Xeon).", "r²SCAN single point with independent-particle optics (6 atoms, 375 k-points, 10,125-point k-mesh for the optics, 58 bands): 42 s on 16 vCPUs (Intel Xeon).", "r²SCAN single point with independent-particle optics (6 atoms, 160 k-points, 80-point k-mesh for the optics, 58 bands, k·p interpolation between the k-points): 24 s on 4 vCPUs (Intel Xeon).", "Together these used 2.4 vCPU-hours."]}}